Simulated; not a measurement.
{"formula": "LiGaCr4Se8", "space_group": "F-43m", "property": "magnetic ordering temperature, exchange couplings and magnons", "method": {"name": "r²SCAN fit to collinear orders' energies, with a classical Monte Carlo", "program": "The DFT code and UppASD 6.0.2", "known_error": "On insulators in our tests, it came within a quarter of the measured ordering temperature for 8 of 17, and was mostly too high."}, "notes": ["The couplings are from the energies of collinear orders, with the relaxed crystal held. 11 runs were made, in cells of up to 28 atoms. The k-meshes have 32 to 64 points.", "The Curie–Weiss temperature is much rougher than an ordering temperature, and can have the wrong sign where couplings compete.", "A coupling's neighbours are the number of such pairs that an atom of its first site has, on average.", "With the same couplings, quantum spins S would have mean-field and Curie–Weiss temperatures (S + 1)/S times as large as these classical ones.", "For Cr, Mn, Fe and Ni, r²SCAN's couplings are about 1.2 to 2.2 times too strong (judging by Alaei et al., arXiv:2504.15764). Classical spins order too low, which partly hides that in the temperature.", "The remaining notes are on the crystal's structure and ground state.", "r²SCAN can choose the wrong magnetic order, or give one to a crystal that really has none."], "caution": "Some of these results are doubtful; see the notes after them.", "values": {"curie_temperature_K": 43, "mean_field_temperature_K": 251, "curie_weiss_temperature_K": 251, "model_keeps_the_order": true, "magnon_bandwidth_meV": 69, "mean_spins_with_what_they_induce_μB": {"Cr": 3.0}, "chief_couplings": [{"pair": "Cr–Cr", "distance_Å": 3.6, "neighbours": 3, "J_meV": 19.9}, {"pair": "Cr–Cr", "distance_Å": 3.87, "neighbours": 3, "J_meV": 5.9}, {"pair": "Cr–Cr", "distance_Å": 7.48, "neighbours": 6, "J_meV": -1.4}, {"pair": "Cr–Cr", "distance_Å": 7.48, "neighbours": 6, "J_meV": -0.8}]}, "structure": {"cell": {"a": 10.572}, "sites": [["Li", "4a", 0, 0, 0], ["Ga", "4c", 0.25, 0.25, 0.25], ["Cr", "16e", 0.6295, 0.6295, 0.6295], ["Se", "16e", 0.3839, 0.3839, 0.3839], ["Se", "16e", 0.8646, 0.8646, 0.8646]], "relaxed_in": "r²SCAN", "starting_structure": "a calculated one, made by putting other elements into a structure from the Materials Project or the Crystallography Open Database and relaxing it with the learned potential PET-OMat"}, "ground_state": {"method": "r²SCAN", "program": "dft", "energy_above_hull_meV_per_atom": 0, "magnetic_order": "ferromagnetic"}, "notes_on_the_results": {"notes": ["They are fitted to E = −Σ J e·e over pairs of unit vectors, so a positive J favours parallel spins. There are 5 couplings, out to 7.5 Å, which take in those of longer bonds. Of the couplings, 1 is too small to tell from none, and taken as none. The fit misses the energies by 0.17 meV per spin, where those energies span 52 meV per spin.", "All of one atom's couplings add up to: Cr +64.8 meV.", "In the model this order is stable against every small turn, so no spiral, canting or other order lies lower.", "The order's stiffness depends on distant couplings, which stand in for all longer ones, so the Monte Carlo's figure is rough.", "The magnons are from linear spin-wave theory without anisotropy, and the stiffness D of ħω = Dq² is 6.3 meV Å². That is an exchange stiffness A of 0.10 pJ/m. But the long waves depend too much on distant couplings for that to be given as a value.", "The remaining notes are on the crystal's structure and ground state.", "The gap depends on the magnetic order: on the k-points of the final runs in r²SCAN, an order with opposed spins at +2.0 meV per Cr has a gap about 0.6 eV wider than the given order's.", "Without a U, the gap in r²SCAN of a compound with moments on an open d shell can be several times too narrow."]}, "run_times": {"this_property": ["r²SCAN single point, 3 runs (14 atoms, 4×4×4 k-mesh, spin-polarised): 35 to 62 s each on 4 vCPUs (Intel Xeon), summing to 2.5 min.", "r²SCAN single point, 8 runs (28 atoms, spin-polarised): from 22 s (36 k-points) to 72 s (32 k-points) on 16 vCPUs (Intel Xeon), summing to 5.1 min.", "UppASD, classical Heisenberg Monte Carlo temperature scan with the model's ground state and spin waves (4 spins and 36 couplings per cell, supercells of some thousands of spins): 23 s on 16 vCPUs (AMD EPYC).", "Together these used 97 vCPU-minutes."]}}